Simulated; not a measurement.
{"formula": "Ho", "space_group": "P6_3/mmc", "property": "orbital make-up of the electronic states", "method": {"name": "r²SCAN, with Löwdin's projections of the states", "program": "our DFT code", "known_error": "In our tests on 61 crystals, our DFT code and VASP agreed within 0.05 eV on a centre and 1 point on a share nine times in ten, but another choice of orbitals often changes a share by 10 to 60% of itself, and typically moves a centre by 0.1 eV, or by 0.3 for an early metal's d and 0.7 for a metal's p."}, "notes": ["Our DFT code projects the states on free atoms' orbitals, made orthogonal by Löwdin's method, and our own script averages over energy, so counts and shares are approximate.", "A shell's centre is the mean energy of the middle 80% of its filled states, over all its element's atoms, and its marks are the means around their 10% and 90% points. Its count includes its share of the bonds, so a formally empty shell has one too.", "Energies are from the Fermi level, and states are counted down to −17 eV. A shell may have gaps between its marks, so its centre is a mean and needn't be a level. Weight in a distant band can pull a mark far out, and the centre too.", "Densities of states are of both spins, and are converged to about 5%, except beside narrow peaks and in dips. Those at the Fermi level are averaged over about 0.1 eV, so beside a steep edge they take in its tail.", "The rest of the states lies in shells that aren't named, such as most elements' outer s, or in no orbital, as between the atoms. Most metals' empty p shells aren't projected on, so their neighbours' counts and shares take in part of that weight.", "The d shell of Ho is wide enough to take in part of the neighbours' states, so its weight in the filled states and at the Fermi level can be too high.", "The remaining notes are on the crystal's structure and ground state.", "Ho is calculated as trivalent, with its 4f electrons held in the core, so their moment and levels are left out. Its PAW file is pslibrary's, regenerated with an added f projector that was set by agreement with VASP.", "r²SCAN can give a metal moments that are too large, or that the real one lacks, and can choose the wrong order."], "caution": "The crystal's structure or ground state is in some doubt; see the notes after the results.", "structure": {"cell": {"a": 3.577, "c": 5.72}, "sites": [["Ho", "2c", "1/3", "2/3", 0.25]], "relaxed_in": "r²SCAN", "starting_structure": "a measured one from the Crystallography Open Database"}, "values": {"filled_shells": {"Ho 5d": {"electrons_per_atom": 2.1, "centre_eV": -1.06, "lower_mark_eV": -2.3, "upper_mark_eV": -0.2}}, "states_at_the_fermi_level_per_eV_per_atom": 0.85, "mean_states_per_eV_per_atom_in_ranges_from_the_fermi_level": {"−1.5 to 0 eV": 1.11, "−0.3 to 0 eV": 0.95, "0 to 0.3 eV": 0.87, "0 to 1.5 eV": 1.3}, "shares_at_the_fermi_level_percent": {"Ho 5d": 90, "the rest": 10}, "states_at_the_fermi_level_per_eV_per_atom_of_its_element": {"Ho 5d": 0.76}}, "ground_state": {"method": "r²SCAN", "program": "our DFT code", "energy_above_hull_meV_per_atom": 0, "magnetic_order_without_4f_moments": "ferromagnetic", "kind_of_order_is_decided_in_this_method": false}, "notes_on_the_results": {"notes": ["Within 1.5 eV of the Fermi level the density of states, per eV and atom and averaged over about 0.1 eV, is highest (1.87) at the upper end of that range. Within 1.5 eV of the Fermi level it is lowest (0.83) at +0.05 eV.", "The remaining notes are on the crystal's structure and ground state.", "The magnetic order is undecided, since the lowest states are too close to rank with confidence."]}, "run_times": {"this_property": ["Our DFT code, r²SCAN single point with density of states (2 atoms, 726 k-points, 5,292-point k-mesh for the density of states, spin-polarised): 24 s on 4 vCPUs (AMD EPYC)."]}}